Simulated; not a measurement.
{"formula": "ScZrPd2", "space_group": "P4/mmm", "property": "optical response and colour of a metal", "method": {"name": "r²SCAN", "program": "dft", "known_error": "In our tests on 21 metals, its reflectance near 633 nm missed the measured one by 4 percentage points in the median, but by 19 to 28 in copper, TiN and AuAl₂, and in an earlier test by 38 in VN."}, "notes": ["The spectrum is that of independent particles, without local fields or spin–orbit coupling. The free electrons' damping isn't calculated, but taken as 0.1 eV. The transitions between bands are smeared by 0.1 eV, and their lifetimes, which would smooth peaks and dips, are left out.", "A reflectance is a flat surface's at normal incidence, and the colour is that of its mirror reflection in daylight. They and ε are means over polarisations. The film is free-standing and has that mean ε, and the sunlight is AM1.5G. The sphere is far smaller than the wavelength, and a value for a range is a mean over photon energy. The dip is the lowest clear local minimum from 390 to 750 nm, and its place is only rough.", "These are the figures of the magnetic order that is given, and can change much with that order. The plasma energy and colour can be far off if the moments are false.", "The lowest plasmon is taken as the first energy at which ε₁ rises through zero with an ε₂ under 2, or under 5 if that zero is sharp. The strongest peak of energy loss can lie far higher. Over 8 eV ε₁ often grazes zero, so the plasmon can be many eV wide, and another zero could have counted. Its energy hasn't been tested against measurement."], "caution": "The crystal's structure or ground state is in some doubt; see the notes after the results.", "structure": {"cell": {"a": 3.238, "c": 6.939}, "sites": [["Sc", "1a", 0, 0, 0], ["Zr", "1b", 0, 0, 0.5], ["Pd", "2h", 0.5, 0.5, 0.2363]], "relaxed_in": "r²SCAN", "starting_structure": "a calculated one from the Alexandria database"}, "values": {"unscreened_plasma_energy_of_free_electrons_eV": 5.51, "least_unscreened_plasma_energy_over_polarisations_eV": 5.33, "polarisation_of_plasmon_and_onset": "none, as they are those of the mean ε", "lowest_plasmon_eV": 11.13, "interband_onset_eV": null, "reflectance_percent": {"450 nm": 28, "550 nm": 51, "633 nm": 68, "650 nm": 69}, "permittivity_at_633_nm": {"ε1": -8.7, "ε2": 7.7}, "dip_in_reflectance": {"wavelength_nm": 410, "reflectance_percent": 27}, "interband_ε2": {"0.5 eV": 47, "0.75 eV": 29, "1 eV": 27, "1.25 eV": 22, "1.5 eV": 16, "2 eV": 6.9, "3 eV": 5.7, "5 eV": 13}, "plasmonic_quality_−ε1/ε2_at_633_nm": 1.1, "colour_CIELAB": {"L*": 77, "a*": 8, "b*": 28, "C*": 29}, "sunlight_absorbed_by_an_opaque_piece_percent": 36, "daylight_through_a_10_nm_film_percent": 53, "width_of_hyperbolic_range_eV": 0.0, "absorption_of_a_small_sphere_in_water_um2_per_um3": {"400 to 700 nm": 29, "700 to 1350 nm": 4.8}, "mean_interband_ε2_from_800_to_2500_nm": 26}, "ground_state": {"method": "r²SCAN", "program": "dft", "energy_above_hull_meV_per_atom": 57, "magnetic_order": "antiferromagnetic", "kind_of_order_is_decided_in_this_method": false}, "notes_on_the_results": {"notes": ["The free electrons' plasma energy is 5.51 eV (5.6 across c and 5.3 along c). The mean ε₁ first rises through zero at 2.52 eV, but with an ε₂ of 5.4 that is too damped to count as a plasmon. The lowest zero that is sharp, or has little loss, is the plasmon at 11.13 eV.", "Up to 8 eV, the mean ε₂ of the transitions between bands has a local peak of 14 at 4.8 eV. It is already over 1 at 0.3 eV, the lowest energy that is looked at, so no onset is given. A clear window, in which it stays under 1 just above the plasmon, is looked for only where the plasmon lies under 5 eV.", "At 633 nm, depending on the polarisation, it reflects 67% across c and 70% along c, a contrast of 3 points.", "Between 0.5 and 5 eV, a small sphere of it in water absorbs with its most prominent peak at 2.28 eV, where its cross-section for each volume is 46 μm² per μm³ and ε is −2.4 + 4.1i for the polarisation that absorbs most. The sphere's plasmon needs ε₁ near −3.5 and a small ε₂.", "From 4.80 eV to 5.00 eV, ε₁ is negative for one polarisation and positive for another, and that is the widest of several such stretches. But to count as hyperbolic it has to be larger in size than ε₂ in both, and no such range is 0.05 eV wide. Within that stretch it comes nearest at 4.93 eV, where ε is −1.4 + 13i across c and 1.9 + 16i along c.", "The remaining notes are on the crystal's structure and ground state.", "The magnetic order is undecided, since the lowest states are too close to rank with confidence. DFT often gives a metal weak moments that the real one lacks, so this one's may not be real."]}, "run_times": {"this_property": ["r²SCAN single point with independent-particle optics (8 atoms, 1,452 k-points, 363-point k-mesh for the optics, 145 bands, k·p interpolation between the k-points, spin-polarised): 44 s on 16 vCPUs (AMD EPYC)."]}}